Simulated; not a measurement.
{"formula": "Sr2Zn5Ge", "space_group": "Cmcm", "property": "plasma frequency and Fermi velocity", "method": {"name": "r²SCAN", "program": "The DFT code and BoltzTraP2 26.3.1", "known_error": "In our tests on 28 metals, its plasma frequencies missed the measured ones by 13% in the median and were mostly too high, most of all in the magnets Fe and FeSn, at 1.7 and 2.6 times the measured."}, "notes": ["BoltzTraP2 interpolated the bands from 726 irreducible k-points. The sums over the Fermi surface are at 300 K, without spin–orbit coupling. The plasma frequency is Drude's, unscreened. All electrons are taken to have one mean free path λ, which isn't calculated. Correlations that make electrons heavier are left out.", "These are the figures of the magnetic order that is given, and can change much with that order."], "caution": "The crystal's structure or ground state is in some doubt; see the notes after the results.", "structure": {"cell": {"a": 4.588, "b": 16.39, "c": 9.015}, "sites": [["Sr", "4a", 0, 0, 0], ["Sr", "4c", 0, 0.2027, 0.25], ["Zn", "4c", 0, 0.4053, 0.25], ["Zn", "8f", 0, 0.1853, 0.6096], ["Zn", "8f", 0, 0.3482, 0.5153], ["Ge", "4c", 0, 0.5612, 0.25]], "relaxed_in": "r²SCAN", "starting_structure": "a calculated one from the Alexandria database"}, "values": {"plasma_frequency_eV": 3.14, "rms_fermi_velocity_1e5_m_per_s": 3.76, "resistivity_times_mean_free_path_1e-16_ohm_m2": 20.9, "lowest_plasma_frequency_eV": 2.75, "highest_plasma_frequency_eV": 3.57, "resistivity_times_mean_free_path_along_best_axis_1e-16_ohm_m2": 17.2, "resistivity_times_mean_free_path_along_worst_axis_1e-16_ohm_m2": 27.7, "spin_polarisation_of_current_percent": 3}, "ground_state": {"method": "r²SCAN", "program": "dft", "energy_above_hull_meV_per_atom": 69, "magnetic_order": "ferromagnetic", "kind_of_order_is_decided_in_this_method": false}, "notes_on_the_results": {"notes": ["The plasma frequency is 3.57 eV along c, 3.05 along a and 2.75 along b, with a root mean square of 3.14.", "The resistivity times λ is 17.2 × 10⁻¹⁶ Ω m² along c, 20.3 along a and 27.7 along b, with a harmonic mean of 20.9.", "The mean plasma frequency is 2.26 eV for the majority spin and 2.19 eV for the minority spin, which add in squares. In these sums the two spins have 0.28 and 0.29 states per eV and atom, with root-mean-square velocities of 3.83 and 3.68 × 10⁵ m/s. With one relaxation time, the current's spin polarisation is 3%, in favour of the majority spin.", "The remaining notes are on the crystal's structure and ground state.", "The magnetic order is undecided, since no order with opposed spins was tried. DFT often gives a metal weak moments that the real one lacks, so this one's may not be real."]}, "run_times": {"this_property": ["r²SCAN single point with band energies, 7 runs (16 atoms, 270 k-points, spin-polarised): from 27 s (bands at 56 k-points) to 1.9 min (bands at 726 k-points) on 16 vCPUs, summing to 7.8 min.", "BoltzTraP2, band interpolation and Boltzmann transport, 4 runs (16 atoms): from 6 s (16 bands, 56 irreducible k-points) to 8 s (17 bands, 726 irreducible k-points) on 4 vCPUs (Intel Xeon), summing to 26 s.", "Together these used 2.1 vCPU-hours."]}}